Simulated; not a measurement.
{"formula": "La6RhAu2", "space_group": "P2_1/c", "property": "electric field gradients and quadrupole couplings", "method": {"name": "r²SCAN", "program": "dft", "known_error": "These runs use the DFT code's usual PAW data, as the ground state did."}, "notes": ["The gradients are for atoms at rest. Vzz is the tensor's principal value of largest size. A coupling is the size of eQVzz/h, for the isotope's tabulated quadrupole moment Q (Stone, IAEA, INDC(NDS)-0833, 2021). A site's number counts its element's sites in the structure's order.", "Spin–orbit coupling is left out, which can move the gradients at and beside Au. In our tests it moved some heavy elements' by next to nothing, and Bi's in Bi₂Se₃ by over half.", "At La1, La2, La3 and Rh, a coarser mesh of k-points may change the gradient by up to a quarter, or by 0.04 × 10²¹ V/m² where it is small."], "caution": "Some of these results are doubtful; see the notes after them.", "structure": {"cell": {"a": 7.121, "b": 7.597, "c": 12.455, "beta": 120.36}, "sites": [["La", "4e", 0.1098, 0.0337, 0.2546], ["La", "4e", 0.2453, 0.6806, 0.0693], ["La", "4e", 0.3744, 0.1937, 0.0629], ["Rh", "2a", 0, 0, 0], ["Au", "4e", 0.3253, 0.1044, 0.7729]], "relaxed_in": "r²SCAN", "starting_structure": "a calculated one from the Alexandria database"}, "values": {"sites": {"La1": {"Vzz_1e21_V_per_m2": -7.85, "asymmetry": 0.38, "isotope": "139La", "quadrupole_coupling_size_MHz": 39.1, "highest_NQR_line_MHz": 8.25}, "La2": {"Vzz_1e21_V_per_m2": 6.44, "asymmetry": 0.37, "isotope": "139La", "quadrupole_coupling_size_MHz": 32.1, "highest_NQR_line_MHz": 6.77}, "La3": {"Vzz_1e21_V_per_m2": -4.81, "asymmetry": 0.56, "isotope": "139La", "quadrupole_coupling_size_MHz": 24.0, "highest_NQR_line_MHz": 4.96}, "Rh": {"Vzz_1e21_V_per_m2": 4.83, "asymmetry": 0.8}, "Au": {"Vzz_1e21_V_per_m2": 14.7, "asymmetry": 0.92, "Vzz_axis": "at 43° to its shortest bond (to La)", "isotope": "197Au", "quadrupole_coupling_size_MHz": 195, "highest_NQR_line_MHz": 110}}}, "ground_state": {"method": "r²SCAN", "program": "dft", "energy_above_hull_meV_per_atom": 40, "magnetic_order": "ferromagnetic", "kind_of_order_is_decided_in_this_method": false}, "notes_on_the_results": {"notes": ["By Löwdin's projections in the DFT code, Au's d orbitals hold 9.54 electrons, and dxy + dx²−y² − (dxz + dyz)/2 − dz² is +0.01, with z along the axis of Vzz. These counts move charge from anions to cations, so they compare only between sites with like neighbours, and to about 0.03 electron. A positive imbalance makes Vzz more positive, but uneven p orbitals, which aren't counted, often outweigh it.", "The gradient at Au is less sure than the known error says. Those of linear gold(I) were 11 to 38% too small, and those of square-planar gold(III) up to 1.9 mm/s off, most of all where the measured one is near zero.", "Where the asymmetry is near 1, Vzz's sign and axis say little.", "The remaining notes are on the crystal's structure and ground state.", "The magnetic order is undecided, since the lowest states are too close to rank with confidence. DFT often gives a metal weak moments that the real one lacks, so this one's may not be real."]}, "run_times": {"this_property": ["r²SCAN single point with electric field gradients (18 atoms, 336 k-points, spin-polarised): 12 min on 16 vCPUs (Intel Xeon).", "r²SCAN single point with electric field gradients on a coarser k-mesh as a check (18 atoms, 168 k-points, spin-polarised): 6.3 min on 16 vCPUs (Intel Xeon).", "r²SCAN single point, 2 runs (18 atoms, 168 k-points, spin-polarised): 5.3 to 5.6 min each on 16 vCPUs (Intel Xeon).", "Together these used 7.9 vCPU-hours."]}}